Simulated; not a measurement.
{"film": "amorphous InGaZnO₄ (cooled at 3 K/ps)", "defect": "one H in an oxygen vacancy", "method": "Plane-wave PAW DFT in VASP 6.6.1, with the potentials In_d, Ga_d_GW, Zn, O and H, at 450 eV, in a periodic amorphous cell of about 72 metal atoms, made self-consistent at the one k-point (¼, ¼, ¼). Each run begins with a rough one in PBEsol, which in a charged cell gives a BRMIX warning, as it starts from neutral atoms. Every run is a single point at a structure that r²SCAN relaxed in our DFT code, in a cell that a learned potential had quenched. A defect's structure is a minimum from a search about one site. It needn't be the lowest there, nor its charge the stable one. The cell has one defect for about 100 O, and a uniform background cancels any charge. Its O are matched to the perfect film's by the least movement, which also names any vacant site, and a distance from the defect is from the nearest of that site and its H. r²SCAN and LAK are meta-GGAs, and HSE06 is a screened hybrid. A shift is a core electron's binding energy, as XPS sees it, less its element's mean in the perfect cell. An initial-state shift has no hole, and is that of the depth of r²SCAN's 1s level, for the metals too. A shift with the hole comes from the cost in total energy of taking an electron from one atom's O 1s, In 3d, Ga 2p or Zn 2p shell and out of the cell, while the valence electrons relax, without spin, and the atoms and the other core electrons are held. That cost less the 1s level's depth is set against its mean over eight O, or two atoms of that metal, drawn at random from the perfect cell, and the difference is added to the initial-state shift. A defect's cell is aligned with the perfect one on the levels of the half of the atoms that lie furthest from the defect. The atoms described are any hydroxyl's O, the nearest metal to any H on metal and, where electrons are trapped, the nearby metal or pair of metals whose spheres gain most s electrons in r²SCAN. Beside an H, those must also match the metals that hold the electrons in our DFT code. If that leaves no O or no metal, the most changed one is added, which is that within 4 Å whose 1s level the defect moves most, up or down. In, Ga and Zn count as bonded to O within 2.65, 2.35 and 2.5 Å, and to H within 2.45, 2.2 and 2.25, and H to O within 1.3.", "film's_making": "The film is modelled by 8 cubic, periodic and stoichiometric cells of 168 atoms, with no surface and no hydrogen of their own. A learned potential cooled each from a melt, at 3 K/ps from 1,900 to 700 K, at no pressure. r²SCAN relaxed the cells to zero pressure, though a cube keeps a shear stress of about 1 GPa, and aged them: it put a vacancy (neutral, and +2) or a proton at each O, or a hydride beside each metal atom, relaxed, undid that and relaxed again, and kept any form that was over 0.04 eV lower with no O–O or metal–metal bond. A wider search can still find lower ones. A sputtered or ALD film isn't made so, and its structure may differ.", "known_errors": "An initial-state shift can have the wrong sign beside a defect: in our first 450 or so defects, r²SCAN's hole added 0.4 to 1.0 eV at a hydroxyl, and took 0.3 to 1.0 eV from a metal with trapped electrons, 0.2 ± 0.1 from a hydride's metal and 0.1 ± 0.2 from an O beside a vacancy. Beside a charged defect that was alone, with no free carriers, the shifts would be roughly 0.2 eV higher for each positive charge and lower for each negative one, which can be 100% of them, and that isn't added. The few drawn atoms leave the zero of the shifts with a hole unsure by about 0.04 eV, or 8% of a shift of 0.5 eV. In five defects' cells, a cutoff of 600 eV or four k-points moved r²SCAN's shifts by at most 0.01 eV, or 2% of their mean size. Between gases, such shifts were within about 5% of those of PySCF with all electrons, though each metal had only two or three gases. No larger cell was tried, and no second code has repeated a film.", "lab_check": "Against hydroxyls' measured O 1s shifts in eight crystalline hydroxides and oxyhydroxides, r²SCAN's were 14% (0.16 eV) off on average, mostly too small, which passes our bar of 25%. LAK's and HSE06's were 12% off. In amorphous InGaZnO₄, ZnGa₂O₄ and ZnAl₂O₄, seven separations of O 1s from a metal's line, less the same in that metal's own oxide, were 92% (0.23 eV) off in r²SCAN, which misses that bar, though the sources themselves scatter by 0.1 to 0.3 eV. The shifts of metal–metal bonds in GaSe and InSe had the right sign and were 33% too small, but are too few for a test. No shift at a vacancy or a hydride was checked.", "series": "XPS shifts: single H atoms in oxygen vacancies in amorphous InGaZnO₄ (cooled at 3 K/ps)", "cell": {"name": "cell 7, site 114", "atoms_with_no_defect": "In24 Ga24 Zn24 O96", "side_Å": 12.9, "film's_density_g/cm³": 5.88}, "charge": "+1", "hydrogen_is": "H on metal", "metals_about_the_vacant_site_in_the_perfect_film": "In3Zn", "atoms_within_4_Å_of_the_defect_or_described_below,_by_their_numbers_in_this_cell,_xyz_in_Å": "the vacant site: -0.26 -0.08 -0.26; H 167: 0.00 0.00 0.00; In 19: -0.81 0.63 1.66; In 4: 1.53 -0.49 -1.23; O 153: 0.24 0.55 -2.56; In 16: -1.27 1.78 -1.65; O 101: -2.05 1.63 0.30; O 135: 1.02 -2.35 0.00; Zn 51: -0.91 -2.60 0.28; Ga 36: 2.14 1.05 1.36; O 132: 1.06 -0.34 2.52; O 82: 2.24 1.57 -0.52; O 154: 0.66 2.21 1.63; O 126: -1.63 -1.50 1.79; O 130: 2.91 -0.63 0.75; Ga 43: 1.84 -1.94 1.69; O 115: -3.33 -0.73 -0.74; O 124: -1.83 -3.15 -1.28; O 163: 1.60 -2.26 -2.52; Zn 57: -3.48 -1.25 1.09; O 119: -0.23 3.58 -1.60", "atoms": [{"line": "O 1s of atom 153", "is": "the most changed O within 4 Å", "neighbours_(and_how_many_O_each_metal_has)": "Ga at 1.88 Å (4 O), In at 2.13 Å (6 O), In at 2.15 Å (5 O)", "from_the_defect_Å": 2.44, "in_the_perfect_film": "Ga at 1.84 Å (4 O), In at 2.14 Å (7 O), In at 2.18 Å (5 O)", "moved_from_there_Å": 0.3, "initial-state_shift_in_r²SCAN_eV": 0.02, "of_which_the_change_from_the_perfect_film_eV": 0.48, "shift_with_the_hole_eV": {"r²SCAN": -0.18, "LAK": -0.15, "HSE06": -0.18}}, {"line": "In 3d of atom 19", "is": "the nearest metal to an H on metal", "neighbours": "O at 2.06, 2.10, 2.16, 2.28 and 2.29 Å; H at 1.95 Å; nearest metal Ga at 2.99 Å", "from_the_defect_Å": 1.95, "in_the_perfect_film": "O at 2.07, 2.10, 2.14, 2.17, 2.27 and 2.30 Å; nearest metal Ga at 3.03 Å", "moved_from_there_Å": 0.08, "initial-state_shift_in_r²SCAN_eV": -0.14, "of_which_the_change_from_the_perfect_film_eV": 0.35, "shift_with_the_hole_eV": {"r²SCAN": -0.31, "LAK": -0.31, "HSE06": -0.3}}], "other_atoms_within_4_Å": {"columns": "the atom (and its neighbours), its distance from the defect in Å, its initial-state shift in r²SCAN, and the change in that from the perfect film, in eV", "rows": ["In 4 (6 O and 1 H, was 7 O) 2.02 0.12 0.39", "In 16 (5 O) 2.53 0.37 0.40", "O 101 (In2Ga) 2.54 -0.17 0.44", "O 135 (InGa2Zn) 2.57 0.41 0.36", "Zn 51 (4 O) 2.66 0.37 0.35", "Ga 36 (5 O) 2.74 0.08 0.07", "O 132 (InGa3) 2.76 0.36 0.07", "O 82 (In2GaZn) 2.78 -0.26 0.08", "O 154 (InGa2) 2.82 -0.39 0.01", "O 126 (InGaZn2) 2.84 0.76 0.31", "O 130 (InGa2Zn) 3.07 -0.13 0.12", "Ga 43 (5 O) 3.17 0.07 0.09", "O 115 (InGaZn) 3.18 -0.14 0.01", "O 124 (GaZn2) 3.60 -0.23 0.06", "O 163 (InGa3) 3.65 -0.20 0.04", "Zn 57 (4 O) 3.69 0.28 0.09", "O 119 (InZn3) 3.90 0.12 0.17"]}, "initial-state_shifts_in_r²SCAN_of_the_cell's_95_O": {"mean_change_from_the_perfect_film_of_the_12_within_4_Å_eV": 0.18, "greatest_eV": {"here": 0.87, "at_the_same_sites_in_the_perfect_film": 0.86}, "number_over_+0.8_eV": {"here": 1, "at_the_same_sites_in_the_perfect_film": 2}}, "rough_addition_to_the_shifts_beside_the_defect_if_it_were_alone,_with_no_background_or_free_carriers,_as_a_point_charge_in_the_film's_calculated_static_permittivity_eV": 0.2, "mean_seconds_for_one_hole_on_16_vCPUs,_with_the_last_two_starting_from_r²SCAN's_orbitals": {"the start in PBEsol": 246, "r²SCAN": 456, "LAK": 514, "HSE06": 2888}, "run_times": ["r²SCAN ground state, with core levels and field gradients, in VASP, 2 runs (168 atoms): 1,044 to 1,186 s each on 16 vCPUs (Intel Xeon).", "single points with a core hole in r²SCAN, then LAK, then HSE06, in VASP, 2 runs (168 atoms): 3,536 to 4,674 s each on 16 vCPUs (AMD EPYC).", "LAK ground state, with core levels and field gradients, in VASP (168 atoms): 883 s on 16 vCPUs (AMD EPYC).", "HSE06 ground state, with core levels and field gradients, in VASP (168 atoms): 3,231 s on 16 vCPUs (Intel Xeon)."]}